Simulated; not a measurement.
{"formula": "AgInP2O7", "space_group": "P2_1/c", "property": "electronic permittivity and Born charges", "method": {"name": "HSE06 perturbation theory, with the ions held, on the structure from r²SCAN", "program": "dft", "known_error": "In our tests of HSE06 on 19 crystals without moments, the electronic permittivity was typically 2% from the measured one, and at worst 35% too low."}, "notes": ["The indices and the reflectance, at normal incidence, hold well below the gap and above the vibrations, and the polarisability is by Clausius and Mossotti's relation. A single permittivity is a mean over directions, and the single index and the reflectance follow from the mean electronic permittivity. The principal indices are listed lowest first, and the birefringence is their spread.", "Tensors have x along a and y in the plane of a and b, and a Born tensor is that of the atom at its site's listed position, with a row for each direction of the field. An element's sites are numbered in the structure's order.", "The structure's stability wasn't tested in HSE06.", "The remaining notes are on the crystal's structure and ground state.", "r²SCAN puts Cu's and Ag's filled d levels too high, so such a compound's gap is typically 0.8 to 1.5 eV too narrow, and can close."], "values": {"electronic_permittivity": 2.84, "refractive_index": 1.69, "principal_refractive_indices": [1.675, 1.686, 1.695], "birefringence": 0.02, "reflectance_below_the_gap": 0.065, "electronic_polarisability_Å3_per_formula_unit": 12.9, "electronic_permittivity_tensor": [[2.83, 0, -0.03], [0, 2.84, 0], [-0.03, 0, 2.84]], "born_charges_e": [{"site": "Ag", "mean": 1.38, "tensor": [[1.54, 0.03, -0.09], [0.08, 1.34, -0.01], [-0.13, 0.1, 1.24]]}, {"site": "In", "mean": 3.58, "tensor": [[3.46, -0.02, -0.07], [-0.04, 3.61, -0.34], [0.09, 0.28, 3.66]]}, {"site": "P1", "mean": 3.67, "tensor": [[3.55, 0.06, 0.06], [0.35, 3.69, -0.16], [-0.04, 0, 3.77]]}, {"site": "P2", "mean": 3.66, "tensor": [[3.72, 0.1, 0.06], [-0.19, 3.51, 0.13], [-0.19, 0.02, 3.76]]}, {"site": "O1", "mean": -1.77, "tensor": [[-1.85, -0.57, -0.54], [-0.44, -1.73, -0.68], [-0.36, -0.63, -1.73]]}, {"site": "O2", "mean": -1.77, "tensor": [[-1.57, 0, 0.08], [0.05, -2.22, -0.58], [0.09, -0.52, -1.51]]}, {"site": "O3", "mean": -1.72, "tensor": [[-1.1, -0.08, 0.4], [-0.14, -1.57, 0.41], [0.35, 0.36, -2.49]]}, {"site": "O4", "mean": -1.73, "tensor": [[-1.04, -0.04, -0.18], [-0.01, -1.58, -0.45], [-0.12, -0.4, -2.56]]}, {"site": "O5", "mean": -1.74, "tensor": [[-1.84, -0.76, 0.52], [-0.72, -1.92, 0.45], [0.55, 0.43, -1.46]]}, {"site": "O6", "mean": -1.86, "tensor": [[-3.24, -0.28, -0.14], [-0.34, -1.26, -0.11], [-0.1, -0.09, -1.09]]}, {"site": "O7", "mean": -1.71, "tensor": [[-1.63, 0.05, -0.11], [0.15, -1.89, 0.64], [-0.14, 0.58, -1.6]]}]}, "structure": {"cell": {"a": 7.504, "b": 8.302, "c": 9.859, "beta": 111.93}, "sites": [["Ag", "4e", 0.2021, 0.0293, 0.1895], ["In", "4e", 0.2453, 0.0041, 0.7461], ["P", "4e", 0.1769, 0.7114, 0.9484], ["P", "4e", 0.4216, 0.2476, 0.0376], ["O", "4e", 0.0439, 0.5889, 0.8465], ["O", "4e", 0.1347, 0.6145, 0.3939], ["O", "4e", 0.1941, 0.7032, 0.1065], ["O", "4e", 0.3251, 0.2156, 0.8751], ["O", "4e", 0.309, 0.1334, 0.5877], ["O", "4e", 0.3785, 0.6627, 0.9368], ["O", "4e", 0.471, 0.0936, 0.1305]], "relaxed_in": "r²SCAN", "starting_structure": "a measured one from the Crystallography Open Database"}, "ground_state": {"method": "r²SCAN", "program": "dft", "energy_above_hull_meV_per_atom": 0, "magnetic_order": "none"}, "run_times": {"this_property": ["HSE06 single point (44 atoms, 6 k-points): 28 s on 16 vCPUs (AMD EPYC).", "HSE06 DFPT permittivity and Born charges with their ground state (44 atoms, 6 k-points, further k-points of its own for the field's response): 3.5 min on 16 vCPUs (AMD EPYC).", "Together these used 63 vCPU-minutes."]}}